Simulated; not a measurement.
{"material": "amorphous SiO₂/largely crystalline HfO₂ with an oxide layer of 75% Ta and 25% Sr", "family": "dipole layers between amorphous silica and largely crystalline hafnia", "design": {"dopant": "Ta", "codopant": "Sr", "share": 25}, "added_cations_1e14_per_cm2": {"Sr": 1.81, "Ta": 5.44}, "method": "Learned potentials made this structure. NEP89 quenched the two films, and PET-MAD relaxed them, and then, with every mass set to 25 u, melted the middle of the stack at 5000 K, held it at 3200 K for 4.5 ps, cooled it to 1400 K in 9 ps and then to 100 K, and relaxed it. r²SCAN at 500 eV (PAW, Γ point, dipole correction) then relaxed it for up to 12 steps, towards 0.12 eV/Å. Atoms tagged 0 stayed where the potentials put them, and those tagged 2 moved as one body. The undoped stacks' and crystalline oxides' values were calculated beforehand in the DFT code, with the same PAW files. A threshold shift is the vacuum step of a blank, which is the same stack with a layer of HfO₂, less this stack's.", "check_against_measurements": "This method missed its check: for six elements, differences between mean shifts were 0.32 V off, where 0.25 was allowed and predicting no change gives 0.44. That supports a large change's direction, and not its size. The other quantities are unchecked. Measured with Sr alone, in other stacks: the most negative of five caps of unknown dose (Kirsch et al., Applied Physics Letters, 2008), whose shifts were 0.25 to 0.6 V in size (Sivasubramani et al., VLSI Symposium 2007).", "limits": "There is no silicon channel, gate metal or fixed charge, and the layer was put at the interface by hand. The potentials have no explicit long-range electrostatics. PET-MAD's energies favour large dipoles more than r²SCAN's do, so it probably exaggerates differences between layers. The slab's free faces can set its gap. The melt's height is fixed by an assumed volume for each oxide, which the added thickness mostly repeats.", "note": "This is one small glass. Its step scatters from glass to glass by 0.6 to 1.2 V, depending on the layer, so only the mean of many is a prediction. A state's shares are as the DFT code divides it among the atoms, and another division would give other shares.", "zero_of_the_shifts": "The blank only adds HfO₂ to HfO₂, which should shift nothing, yet its vacuum step lies 0.26 ± 0.05 V from that of the stack with no layer, for an unknown cause. So the zero of these shifts is unsure by about that much, and those from the blank were mostly more negative than the measured ones.", "threshold_shift_of_all_cells_V": {"mean": -0.465, "standard_error": 0.065, "cells": 127, "mean_from_the_stack_with_no_layer": -0.205}, "r2SCAN": {"vacuum_step_hafnia_less_silica_eV": -0.819, "slab_gap_eV": 3.928, "highest_filled_state_shares": {"O": 0.96, "Si": 0.0, "Hf": 0.01, "Ta": 0.02, "Sr": 0.01}, "lowest_empty_state_shares": {"O": 0.36, "Si": 0.0, "Hf": 0.18, "Ta": 0.46, "Sr": 0.0}, "threshold_shift_V": -0.972, "largest_force_left_eV_per_angstrom": 0.062, "dopants": {"Sr": {"effective_coordination_number": 5.06, "oxygen_bond_angstrom": 2.562, "share_of_its_oxygens_on_Si": 0.09, "share_of_its_oxygens_on_Hf": 0.64}, "Ta": {"effective_coordination_number": 5.26, "oxygen_bond_angstrom": 1.953, "share_of_its_oxygens_on_Si": 0.03, "share_of_its_oxygens_on_Hf": 0.83}}, "Si_O_Si_bridges": 48, "oxygens_on_one_Si": 1, "O_O_bonds": 0}, "structure_from_the_learned_potentials": {"cell_angstrom": [10.5, 10.5, 30.0], "elements": "O O Si O Si O Si O O O O Si O Si O O Si O O O O O O Si O O O O Si O O O Si Si Si O O Si O O Si O Si O O Si Si O O Si O Si Si O Si Si O O O O O O O O O O O Si O O Si Si Hf O O Hf O Hf Hf O O O O O O Hf O Hf O O O O O Hf Hf O Hf Hf O O Hf Hf O O Hf Hf Hf O O Hf O Hf O O O O O O Hf Hf O O O Hf O Hf O O O O O O O O O O O O Hf O O O Hf Hf O O Ta O Ta O Sr O O O O Ta O Ta Ta Sr O O O O O O O O Ta", "tags": "1110001100010010101011111100111101111010010011000101000010111001101101012222221122122222112122221221112112112121112222121212112111211111211211211111111111111111111111111", "positions_angstrom": [[7.07, 2.664, 10.574], [3.28, 5.605, 10.055], [0.541, 6.23, 11.053], [10.055, 2.446, 9.179], [4.059, 4.326, 6.229], [10.076, 6.903, 8.02], [3.355, 6.151, 11.564], [8.046, 1.333, 12.616], [9.13, 8.247, 6.142], [6.52, 6.773, 7.983], [8.006, 0.011, 6.074], [4.371, 8.821, 10.787], [5.602, 4.932, 6.163], [1.937, 6.441, 5.921], [1.112, 7.332, 9.982], [5.473, 0.71, 6.811], [6.296, 5.402, 12.509], [7.048, 4.171, 8.215], [7.245, 6.788, 12.487], [9.766, 10.467, 7.927], [9.003, 0.368, 10.375], [5.584, 8.043, 10.118], [3.581, 9.527, 9.554], [3.044, 0.557, 9.526], [4.859, 3.572, 9.617], [9.827, 6.939, 11.852], [3.003, 5.303, 5.383], [2.064, 6.485, 7.546], [8.98, 0.152, 11.967], [6.96, 3.889, 12.914], [2.091, 3.352, 9.535], [9.788, 5.781, 19.327], [3.913, 1.186, 6.655], [8.333, 7.631, 11.649], [6.432, 3.948, 9.76], [2.772, 1.16, 18.895], [10.455, 8.399, 18.558], [9.46, 9.825, 6.437], [6.564, 5.192, 10.773], [7.665, 1.368, 8.268], [1.809, 9.397, 6.178], [8.074, 7.764, 10.031], [6.841, 5.403, 7.16], [6.835, 9.361, 8.187], [8.461, 9.149, 12.271], [0.579, 3.3, 10.122], [6.793, 7.977, 9.042], [0.389, 10.054, 5.653], [3.007, 0.001, 5.946], [4.251, 0.942, 12.028], [3.948, 2.685, 5.936], [3.442, 4.217, 9.254], [1.074, 7.456, 8.381], [0.328, 6.162, 5.616], [9.141, 1.09, 8.943], [9.542, 6.713, 6.494], [4.028, 1.388, 10.498], [3.537, 4.511, 7.709], [4.754, 9.897, 11.946], [5.418, 1.856, 12.639], [0.082, 4.831, 10.369], [3.166, 1.264, 8.101], [1.465, 8.93, 7.741], [0.7, 2.584, 11.59], [3.429, 7.773, 11.57], [2.218, 7.992, 5.416], [0.082, 0.209, 12.478], [6.9, 2.44, 12.185], [8.254, 5.712, 6.38], [1.586, 0.532, 10.268], [6.946, 0.243, 7.317], [1.287, 1.085, 11.788], [9.8, 8.83, 24.18], [2.797, 2.333, 22.611], [8.046, 4.737, 24.607], [8.049, 0.923, 23.092], [9.795, 2.335, 22.608], [4.548, 0.923, 23.095], [4.614, 5.164, 19.139], [7.973, 1.259, 20.983], [2.797, 7.581, 22.595], [1.049, 9.975, 24.612], [6.045, 9.188, 18.923], [8.052, 9.979, 24.613], [9.799, 5.054, 22.792], [6.299, 8.832, 24.184], [6.297, 10.308, 22.802], [1.05, 6.168, 23.075], [4.567, 3.667, 20.595], [8.169, 3.668, 20.212], [4.545, 9.978, 24.617], [0.968, 8.902, 20.792], [9.804, 7.581, 22.592], [2.799, 3.586, 24.193], [6.298, 3.59, 24.188], [8.046, 2.293, 24.564], [2.798, 2.575, 20.435], [9.797, 3.587, 24.19], [9.8, 10.308, 22.796], [4.377, 5.269, 17.017], [2.552, 1.068, 16.685], [7.968, 4.966, 18.515], [4.55, 2.291, 24.568], [6.183, 1.146, 18.902], [6.384, 7.725, 20.434], [1.049, 0.922, 23.09], [9.744, 2.395, 20.553], [1.088, 6.406, 20.922], [1.048, 7.532, 24.55], [9.78, 7.57, 20.469], [1.049, 4.731, 24.608], [2.528, 4.306, 16.495], [1.052, 5.321, 17.394], [4.024, 7.963, 14.378], [6.299, 5.054, 22.787], [8.051, 7.539, 24.546], [6.294, 2.334, 22.608], [2.8, 5.051, 22.794], [2.776, 7.78, 20.529], [8.049, 6.172, 23.073], [2.89, 5.602, 15.002], [4.55, 4.735, 24.609], [8.016, 6.553, 21.021], [2.798, 8.83, 24.183], [1.079, 1.162, 20.891], [7.821, 10.33, 18.635], [1.044, 2.288, 24.565], [4.607, 6.442, 20.884], [8.134, 9.074, 17.119], [4.36, 0.017, 17.297], [6.3, 7.584, 22.594], [8.241, 8.906, 20.107], [1.176, 3.781, 20.808], [6.356, 6.306, 18.979], [8.366, 1.078, 16.994], [1.024, 2.675, 16.252], [4.552, 7.538, 24.546], [6.181, 3.797, 18.619], [6.38, 2.573, 20.376], [2.798, 10.306, 22.799], [2.772, 3.863, 18.721], [4.533, 8.968, 20.78], [4.549, 6.17, 23.073], [1.04, 10.269, 19.296], [3.67, 2.63, 16.199], [0.731, 0.418, 17.323], [4.642, 6.381, 15.358], [4.594, 5.503, 12.332], [9.482, 7.831, 16.974], [5.82, 0.04, 14.974], [6.192, 2.201, 16.434], [8.479, 6.283, 17.061], [8.625, 3.58, 17.16], [5.282, 7.818, 16.496], [9.647, 0.87, 19.132], [4.511, 10.296, 19.347], [10.412, 7.99, 15.437], [1.14, 5.092, 19.292], [9.92, 2.147, 17.316], [1.642, 8.186, 13.906], [0.066, 3.18, 18.805], [4.498, 1.111, 20.851], [1.785, 5.987, 12.129], [5.962, 5.666, 14.304], [2.695, 0.995, 12.642], [2.803, 10.148, 15.294], [2.768, 6.303, 19.145], [2.836, 9.204, 19.012], [4.609, 9.425, 15.637]]}, "structure_after_r2SCAN": {"cell_angstrom": [10.5, 10.5, 30.0], "elements": "O O Si O Si O Si O O O O Si O Si O O Si O O O O O O Si O O O O Si O O O Si Si Si O O Si O O Si O Si O O Si Si O O Si O Si Si O Si Si O O O O O O O O O O O Si O O Si Si Hf O O Hf O Hf Hf O O O O O O Hf O Hf O O O O O Hf Hf O Hf Hf O O Hf Hf O O Hf Hf Hf O O Hf O Hf O O O O O O Hf Hf O O O Hf O Hf O O O O O O O O O O O O Hf O O O Hf Hf O O Ta O Ta O Sr O O O O Ta O Ta Ta Sr O O O O O O O O Ta", "tags": "1110001100010010101011111100111101111010010011000101000010111001101101012222221122122222112122221221112112112121112222121212112111211111211211211111111111111111111111111", "positions_angstrom": [[7.054, 2.611, 10.538], [3.331, 5.61, 10.041], [0.574, 6.226, 11.047], [10.055, 2.446, 9.179], [4.059, 4.326, 6.229], [10.076, 6.903, 8.02], [3.392, 6.135, 11.56], [8.068, 1.317, 12.599], [9.13, 8.247, 6.142], [6.52, 6.773, 7.983], [8.006, 0.011, 6.074], [4.375, 8.816, 10.779], [5.602, 4.932, 6.163], [1.937, 6.441, 5.921], [1.142, 7.334, 9.977], [5.473, 0.71, 6.811], [6.362, 5.376, 12.471], [7.048, 4.171, 8.215], [7.285, 6.776, 12.418], [9.766, 10.467, 7.927], [9.019, 0.36, 10.367], [5.595, 8.04, 10.125], [3.59, 9.525, 9.546], [3.05, 0.553, 9.524], [4.86, 3.544, 9.6], [9.857, 6.944, 11.817], [3.003, 5.303, 5.383], [2.064, 6.485, 7.546], [8.999, 0.137, 11.957], [7.028, 3.854, 12.849], [2.097, 3.356, 9.532], [10.084, 5.655, 19.233], [3.913, 1.186, 6.655], [8.373, 7.631, 11.612], [6.433, 3.914, 9.742], [3.087, 1.034, 18.803], [10.777, 8.258, 18.455], [9.46, 9.825, 6.437], [6.591, 5.158, 10.741], [7.665, 1.368, 8.268], [1.809, 9.397, 6.178], [8.096, 7.78, 9.999], [6.841, 5.403, 7.16], [6.835, 9.361, 8.187], [8.48, 9.139, 12.252], [0.581, 3.31, 10.113], [6.793, 7.977, 9.042], [0.389, 10.054, 5.653], [3.007, 0.001, 5.946], [4.255, 0.944, 12.025], [3.948, 2.685, 5.936], [3.451, 4.214, 9.254], [1.074, 7.456, 8.381], [0.328, 6.162, 5.616], [9.141, 1.09, 8.943], [9.542, 6.713, 6.494], [4.034, 1.382, 10.495], [3.537, 4.511, 7.709], [4.736, 9.892, 11.946], [5.433, 1.846, 12.629], [0.094, 4.842, 10.345], [3.166, 1.264, 8.101], [1.465, 8.93, 7.741], [0.702, 2.599, 11.583], [3.438, 7.765, 11.563], [2.218, 7.992, 5.416], [0.098, 0.21, 12.469], [6.919, 2.406, 12.151], [8.254, 5.712, 6.38], [1.591, 0.538, 10.261], [6.946, 0.243, 7.317], [1.287, 1.103, 11.772], [10.114, 8.714, 24.069], [3.11, 2.217, 22.5], [8.359, 4.621, 24.496], [8.363, 0.807, 22.981], [10.108, 2.219, 22.498], [4.861, 0.807, 22.984], [4.921, 5.039, 19.042], [8.285, 1.138, 20.868], [3.11, 7.465, 22.484], [1.362, 9.859, 24.501], [6.358, 9.06, 18.817], [8.365, 9.863, 24.502], [10.112, 4.938, 22.681], [6.613, 8.716, 24.073], [6.611, 10.192, 22.692], [1.364, 6.053, 22.964], [4.87, 3.538, 20.486], [8.468, 3.546, 20.101], [4.859, 9.862, 24.507], [1.276, 8.783, 20.689], [10.117, 7.465, 22.481], [3.112, 3.47, 24.082], [6.611, 3.474, 24.077], [8.36, 2.177, 24.453], [3.094, 2.455, 20.336], [10.11, 3.471, 24.08], [10.113, 10.192, 22.685], [4.604, 5.187, 16.944], [2.866, 0.977, 16.61], [8.272, 4.839, 18.403], [4.863, 2.175, 24.457], [6.499, 1.015, 18.783], [6.698, 7.601, 20.322], [1.362, 0.806, 22.98], [10.05, 2.283, 20.447], [1.392, 6.287, 20.814], [1.362, 7.417, 24.44], [10.083, 7.446, 20.366], [1.362, 4.615, 24.497], [2.784, 4.172, 16.41], [1.331, 5.224, 17.308], [4.162, 7.871, 14.337], [6.612, 4.938, 22.676], [8.365, 7.423, 24.435], [6.607, 2.218, 22.497], [3.114, 4.935, 22.683], [3.085, 7.662, 20.422], [8.363, 6.056, 22.962], [3.123, 5.415, 14.905], [4.863, 4.62, 24.498], [8.323, 6.43, 20.91], [3.112, 8.714, 24.072], [1.383, 1.044, 20.779], [8.134, 10.181, 18.513], [1.358, 2.172, 24.454], [4.922, 6.322, 20.77], [8.457, 8.877, 17.037], [4.651, -0.119, 17.192], [6.614, 7.468, 22.483], [8.554, 8.78, 20.0], [1.47, 3.661, 20.717], [6.666, 6.179, 18.87], [8.688, 0.902, 16.862], [1.316, 2.538, 16.162], [4.866, 7.422, 24.435], [6.474, 3.673, 18.5], [6.688, 2.442, 20.261], [3.112, 10.19, 22.688], [3.055, 3.735, 18.634], [4.844, 8.848, 20.68], [4.862, 6.054, 22.962], [1.35, 10.141, 19.198], [3.987, 2.53, 16.137], [1.054, 0.275, 17.222], [4.806, 6.286, 15.288], [4.649, 5.509, 12.317], [9.82, 7.66, 16.874], [6.156, -0.102, 14.872], [6.522, 2.1, 16.349], [8.811, 6.108, 16.928], [8.902, 3.404, 17.078], [5.52, 7.722, 16.399], [9.947, 0.755, 19.012], [4.826, 10.17, 19.249], [10.725, 7.911, 15.333], [1.444, 4.977, 19.202], [10.22, 1.992, 17.226], [1.854, 8.456, 13.782], [0.372, 3.052, 18.7], [4.819, 0.987, 20.741], [1.823, 5.957, 12.1], [6.137, 5.607, 14.234], [2.693, 1.003, 12.629], [3.128, 10.145, 15.15], [3.071, 6.18, 19.056], [3.145, 9.083, 18.916], [4.904, 9.33, 15.532]]}, "run_times": ["melt and quench of 2 cells with the learned potential PET-MAD, 64 runs (169 atoms): 2,132 to 3,980 s each on 4 vCPUs (AMD EPYC, Intel Xeon).", "r²SCAN relaxation, 128 runs (169 atoms): 130 to 752 s each on 16 vCPUs (AMD EPYC, Intel Xeon).", "HSE06 single point, 4 runs (169 atoms): 419 to 652 s each on 16 vCPUs (AMD EPYC)."]}